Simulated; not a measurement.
{"formula": "LaS2", "space_group": "Pnma", "property": "point defect", "of": {"defect": "interstitial H"}, "method": {"name": "r²SCAN supercell at one k-point, searched from several starting structures in PBEsol, corrected for its size, and set against HSE06's band edges", "program": "VASP 6.6.1, with our DFT code for the band edges and the permittivity, and pydefect 0.10.1 for the correction", "known_error": "Hydrogen's levels were 0.07 eV from measured ones on average in eight semiconductors; formation energies were 0.5 eV off for Schottky and Frenkel pairs, nearly all in halides, and a like calculation of neutral oxygen vacancies was 0.8 eV off."}, "notes": ["Charges from +1 to −1 were calculated, in a supercell of 96 atoms whose images lie 11.7 Å apart. There, at one mean-value k-point, away from Γ, VASP relaxed twelve defect structures with PBEsol, and then, with r²SCAN, the best at each charge that the defect held. A relaxation stops, often at its first step in the second functional, once it is predicted to gain under 4 meV more in the first or 8 meV in the second, and that gain is counted. One that runs out of steps may have up to 50 meV left. The size correction (after Kumagai and Oba) uses a static permittivity of 16.3 to 19.6 by axis.", "H₂ is taken as no richer than at 1000 K and 1 bar, and all else is at 0 K. Steam and hydrogen's other gaseous compounds are counted only as solids at 0 K, so in a crystal that hydrogen reduces easily the true formation energy is higher.", "Only its likeliest places were calculated, so a lower one may have been missed. Only the nearest neighbours are listed, so longer bonds may be left out."], "caution": "Some of these results are doubtful; see the notes after them.", "values": {"host_band_gap_eV": 1.3, "stable_charges": [1, 0], "transition_levels": [{"charges": "+1/0", "above_valence_band_eV": 1.29, "below_conduction_band_eV": 0.02, "kind": "shallow donor"}], "formation_energy_with_fermi_level_at_valence_band_top_eV": {"+1": 0.08, "0": 1.37, "-1": 2.89}, "formation_energy_with_fermi_level_in_mid_gap_eV": 0.73, "growth_for_these_energies": {"favours_the_defect": "most", "chemical_potentials_from_elements_at_0_K_eV": {"H": -0.71}, "in_equilibrium_with": ["H₂ gas at 1000 K and 1 bar"]}}, "structure": {"cell": {"a": 8.185, "b": 16.42, "c": 4.165}, "sites": [["La", "8d", 0.1301, 0.1116, 0.2161], ["S", "4c", 0.0995, 0.25, 0.6591], ["S", "4c", 0.3939, 0.25, 0.1432], ["S", "8d", 0.1255, 0.5672, 0.2378]], "relaxed_in": "r²SCAN", "starting_structure": "a calculated one from the Materials Project"}, "ground_state": {"method": "r²SCAN", "program": "our DFT code", "energy_above_hull_meV_per_atom": 0, "magnetic_order": "none"}, "notes_on_the_results": {"notes": ["Aligned by the mean electrostatic potential, HSE06's valence-band top lies 0.34 eV below r²SCAN's, and its conduction-band bottom 0.03 eV above r²SCAN's, whose gap is 0.93 eV with the supercell's settings. Unless it is said below, a deep level stays put while those edges move, so its depth changes by that edge's shift.", "The level (+1/0) is shallow: no deeper state of its electron was found by a search that began in PBEsol, and a hydrogen-like model with a calculated band mass of 0.44 free-electron masses binds it by roughly 0.018 eV. No negative state was found to be stable in the gap (though the crossing (+1/−1) lies only 0.10 eV inside the conduction band).", "At a charge of +1, it has 1 S at 1.36 Å, and one S atom has moved 0.9 Å away from it.", "At a charge of −1 it or the atoms near it can rearrange, but the best such structure that was found misses being stable by 0.22 eV where it comes nearest: it has 1 S at 1.36 Å.", "Much of the conduction-band bottom lies on La, whose 4f levels r²SCAN misplaces, so the defect's levels are less sure than usual.", "The remaining notes are on the crystal's structure and ground state.", "The crystal's relaxation began in space group Pna2_1 with 24 atoms in the primitive cell, and ended within 0.03 Å of the higher symmetry of space group Pnma.", "At its size, the gap in r²SCAN is typically 20 to 40% too narrow, by our tests, and can be under half the real one."]}, "run_times": {"this_property": ["Our DFT code, r²SCAN single point (24 atoms, 16 k-points): 20 s on 4 vCPUs (AMD EPYC).", "Our DFT code, HSE06 single point with band energies (24 atoms, 30 k-points, bands at 1 k-point): 3.4 min on 32 vCPUs (AMD EPYC).", "Our DFT code, r²SCAN single point with band energies (24 atoms, 32 k-points, bands at 4 k-points): 36 s on 4 vCPUs (AMD EPYC).", "Our DFT code, r²SCAN DFPT Γ-point phonons, permittivity and Born charges with their ground state (24 atoms, 40 k-points, further k-points of its own for the field's response): 2.6 min on 16 vCPUs (AMD EPYC).", "pydefect, finite-size charge corrections, 12 runs: 2 to 3 s each on 4 vCPUs (AMD EPYC), summing to 34 s.", "Its runs, timed or not, include those on the perfect crystal, and any on an element, but not those behind its hull of competing phases."]}}